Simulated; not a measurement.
{"formula": "Au4Zn2AlSn", "space_group": "R-3m", "property": "optical response and colour of a metal", "method": {"name": "r²SCAN", "program": "dft", "known_error": "In our tests on 21 metals, its reflectance near 633 nm missed the measured one by 4 percentage points in the median, but by 19 to 28 in copper, TiN and AuAl₂, and in an earlier test by 38 in VN."}, "notes": ["The spectrum is that of independent particles, without local fields or spin–orbit coupling. The free electrons' damping isn't calculated, but taken as 0.1 eV. The transitions between bands are smeared by 0.1 eV, and their lifetimes, which would smooth peaks and dips, are left out.", "A reflectance is a flat surface's at normal incidence, and the colour is that of its mirror reflection in daylight. They and ε are means over polarisations. The film is free-standing and has that mean ε, and the sunlight is AM1.5G. The sphere is far smaller than the wavelength, and a value for a range is a mean over photon energy.", "r²SCAN puts the filled d bands of Au too high, so any transitions from them begin too low, in a true metal by some tenths of an eV.", "The lowest plasmon is taken as the first energy at which ε₁ rises through zero with an ε₂ under 2, or under 5 if that zero is sharp. The strongest peak of energy loss can lie far higher. Over 8 eV ε₁ often grazes zero, so the plasmon can be many eV wide, and another zero could have counted. Its energy hasn't been tested against measurement."], "values": {"unscreened_plasma_energy_of_free_electrons_eV": 8.19, "least_unscreened_plasma_energy_over_polarisations_eV": 7.93, "polarisation_of_plasmon_and_onset": "none, as they are those of the mean ε", "lowest_plasmon_eV": 11.19, "interband_onset_eV": null, "reflectance_percent": {"450 nm": 78, "550 nm": 77, "633 nm": 80, "650 nm": 81}, "permittivity_at_633_nm": {"ε1": -22, "ε2": 14}, "interband_ε2": {"0.5 eV": 147, "0.75 eV": 78, "1 eV": 35, "1.25 eV": 20, "1.5 eV": 16, "2 eV": 13, "3 eV": 6.2, "5 eV": 3.8}, "plasmonic_quality_−ε1/ε2_at_633_nm": 1.6, "colour_CIELAB": {"L*": 91, "a*": 2, "b*": 0, "C*": 2}, "sunlight_absorbed_by_an_opaque_piece_percent": 16, "daylight_through_a_10_nm_film_percent": 23, "width_of_hyperbolic_range_eV": 0.0, "absorption_of_a_small_sphere_in_water_um2_per_um3": {"400 to 700 nm": 11, "700 to 1350 nm": 1.6}, "mean_interband_ε2_from_800_to_2500_nm": 51}, "structure": {"cell": {"a": 4.389, "c": 25.818}, "sites": [["Au", "6c", 0, 0, 0.1057], ["Au", "6c", 0, 0, 0.3676], ["Zn", "6c", 0, 0, 0.2569], ["Al", "3a", 0, 0, 0], ["Sn", "3b", 0, 0, 0.5]], "relaxed_in": "r²SCAN", "starting_structure": "a calculated one from the Alexandria database"}, "ground_state": {"method": "r²SCAN", "program": "dft", "energy_above_hull_meV_per_atom": 103, "magnetic_order": "none"}, "notes_on_the_results": {"notes": ["The free electrons' plasma energy is 8.19 eV (7.9 across c and 8.7 along c). With the transitions between bands, the lowest plasmon lies at 11.19 eV, where the mean ε₁ rises through zero and ε₂, with the free electrons' part, is 1.7.", "The mean ε₂ of the transitions between bands is already over 1 at 0.3 eV, the lowest energy that is looked at, so no onset is given. A clear window, in which it stays under 1 just above the plasmon, is looked for only where the plasmon lies under 5 eV.", "At 633 nm, by axis, ε is −17 + 16i across c and −32 + 9.8i along c. Depending on the polarisation, it reflects 74% across c and 90% along c, a contrast of 16 points.", "The absorption of a small sphere of it in water has no strong, clear peak between 0.5 and 5 eV, but rises to 122 μm² per μm³ by 5 eV. The sphere's plasmon needs ε₁ near −3.5 and a small ε₂."]}, "run_times": {"this_property": ["r²SCAN single point with independent-particle optics (8 atoms, 400 k-points, 104 bands, k·p interpolation between the k-points): 2.5 min on 4 vCPUs (Intel Xeon)."]}}